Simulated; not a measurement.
{"formula": "LiIn", "space_group": "Fd-3m", "property": "relaxed structure and ground state", "method": {"name": "vdW-DF2", "program": "VASP 6.6.1", "in_general": "The crystal is relaxed with density functional theory in VASP, a plane-wave PAW code, using vdW-DF2, a nonlocal van der Waals functional, with spin. DFT starts from a learned potential's guess (PET-MAD or PET-OMat) where that lies near the starting structure, and from the starting structure too where the guess goes far. A few collinear magnetic orders are tried wherever a moment survives, and the relaxation keeps the starting symmetry unless such an order lowers it. All this is at 0 K, for perfectly ordered crystals, without zero-point energy, spin–orbit coupling or a Hubbard U. VASP gives the energies, forces and stresses, and our own optimiser moves the atoms and the cell, with the stress corrected for the finite cutoff."}, "values": {"volume_Å3_per_atom": 22.71, "density_g_per_cm3": 4.45, "formation_energy_eV_per_atom": -0.204, "band_gap_eV": 0.0, "magnetic_order": "none"}, "structure": {"origin_choice": 2, "cell": {"a": 7.136}, "sites": [["Li", "8a", 0.125, 0.125, 0.125], ["In", "8b", 0.375, 0.375, 0.375]], "relaxed_in": "vdW-DF2", "starting_structure": "a measured one from the Crystallography Open Database", "before_relaxation": {"space_group": "Fd-3m", "origin_choice": 2, "cell": {"a": 6.786}, "sites": [["Li", "8a", 0.125, 0.125, 0.125], ["In", "8b", 0.375, 0.375, 0.375]]}}, "measured": ["Measured at an unlisted temperature: a = 6.786 Å (Zeitschrift für Physikalische Chemie, Abteilung B: Chemie der Elementarprozesse, Aufbau der Materie 20, 245, 1933; COD 1539527). Cells that old were often given in kX units, and so may be 0.2% too short. The relaxed volume is 16.3% larger."], "notes_on_the_results": {"notes": ["Relaxed LiIn: space group Fd-3m, 4 atoms in the primitive cell, 22.71 Å³ per atom, 4.45 g/cm³", "Neighbours: Li has 4 Li at 3.09 Å and 10 In (4 at 3.09 and 6 at 3.57 Å). In has 10 Li (4 at 3.09 and 6 at 3.57 Å) and 4 In at 3.09 Å.", "Formation energy: −0.204 eV per atom, from bcc Li (space group Im-3m) and tetragonal In (space group I4/mmm).", "Magnetism: no moments survive from a start with parallel spins.", "Band gap (vdW-DF2): none, so it is a metal. Its electrons could fill whole bands, but these overlap the next by at least 1.22 eV. The density of states at the Fermi level, averaged over about 0.1 eV, is 0.23 per eV per atom."]}, "run_times": {"this_calculation": ["VASP, vdW-DF2 single point (4 atoms, 4×4×4 k-mesh, spin-polarised, light settings): 20 s on 16 vCPUs (AMD EPYC).", "The learned potential PET-OMat, finite-difference Hessian to precondition DFT's relaxation, 2 runs (4 atoms): 8 s each on 4 vCPUs (AMD EPYC).", "VASP, vdW-DF2 relaxation, 2 runs (4 atoms): 63 s (6×6×6 k-mesh, 4 steps) and 79 s (11×11×11 k-mesh, 3 steps) on 16 vCPUs (AMD EPYC).", "VASP, vdW-DF2 single point with band energies (4 atoms, 8×8×8 k-mesh, bands at 68 k-points): 38 s on 16 vCPUs (AMD EPYC).", "Together these used 54 vCPU-minutes."]}}